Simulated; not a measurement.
{"formula": "Bi2Te2O5(TeO3)2", "space_group": "P2_1/c", "property": "point defect", "of": {"defect": "Pb on Bi's site", "site": ["Bi", "4e", 0.347, 0.6106, 0.915]}, "method": {"name": "HSE06 supercell at one k-point, with the atoms held where r²SCAN left them after a search in PBEsol, and corrected for its size", "program": "VASP 6.6.1, with our DFT code for the band gap and the permittivities, and pydefect 0.10.1 for the correction", "known_error": "Only two deep acceptors' levels were checked, which were 0.06 and 0.13 eV deeper than measured."}, "notes": ["Spin–orbit coupling is left out, and could move a level in the 6p shell of Pb by half an eV or more, though hardly one in its 6s shell.", "Only the nearest neighbours are listed, so longer bonds may be left out.", "In such a compound of Bi, HSE06's gap may be too wide as well as too narrow, and the levels' depths err with it.", "The remaining notes are on the crystal's structure and ground state.", "Without spin–orbit coupling, the gap in r²SCAN of a compound of Pb, Bi or Po can be far wider than the real one, as it is in PbTe and Bi₂Te₃.", "With spin–orbit coupling a gap in r²SCAN is usually too narrow, so it needn't be nearer the real one than the gap without."], "caution": "Some of these results are doubtful; see the notes after them.", "values": {"host_band_gap_eV": 4.07, "stable_charges": null, "transition_levels": [{"charges": "+1/-1", "above_valence_band_eV": null, "below_conduction_band_eV": null}]}, "structure": {"cell": {"a": 7.019, "b": 8.015, "c": 19.64, "beta": 105.76}, "sites": [["Bi", "4e", 0.143, 0.1183, 0.0778], ["Bi", "4e", 0.347, 0.6106, 0.915], ["Te", "4e", 0.0351, 0.1643, 0.2542], ["Te", "4e", 0.1827, 0.6431, 0.0722], ["Te", "4e", 0.3395, 0.1197, 0.926], ["Te", "4e", 0.4874, 0.0846, 0.7424], ["O", "4e", 0.0571, 0.6762, 0.9702], ["O", "4e", 0.0637, 0.6466, 0.3444], ["O", "4e", 0.0991, 0.0717, 0.958], ["O", "4e", 0.2062, 0.5226, 0.7666], ["O", "4e", 0.2077, 0.154, 0.7493], ["O", "4e", 0.2439, 0.169, 0.3925], ["O", "4e", 0.321, 0.6544, 0.5836], ["O", "4e", 0.3673, 0.519, 0.0373], ["O", "4e", 0.3856, 0.6033, 0.1885], ["O", "4e", 0.4616, 0.1724, 0.0218], ["O", "4e", 0.4765, 0.224, 0.6649]], "relaxed_in": "r²SCAN", "starting_structure": "a measured one from the Crystallography Open Database"}, "ground_state": {"method": "r²SCAN", "program": "our DFT code", "energy_above_hull_meV_per_atom": 0, "magnetic_order": "none"}, "notes_on_the_results": {"notes": ["Charges from +1 to −1 were calculated, in a supercell of 136 atoms whose images lie 10.7 Å apart. There, at one mean-value k-point, away from Γ, VASP relaxed eight defect structures with PBEsol, and then, with r²SCAN, the best at each charge that the defect held. A relaxation stops, often at its first step in the second functional, once it is predicted to gain under 4 meV more in the first or 8 meV in the second, and that gain is counted. One that runs out of steps may have up to 50 meV left. The size correction (after Kumagai and Oba) uses a static permittivity of 25 to 30 by axis. Of two sites it is on the one that is lowest at a charge of −1, by 0.05 eV in PBEsol. Its other charges were started only there, and on another site its levels may differ.", "VASP then ran HSE06 on four of the defect's structures and on the perfect cell, with the atoms held. Those are the states that were stable in r²SCAN or might become so, and the hybrid hasn't tested any other charge. The valence-band top is the perfect cell's highest level, moved by r²SCAN's step from its k-point to the true top, and the gap of 4.1 eV is HSE06's by our DFT code. These values leave out spin–orbit coupling, which narrows the ground state's gap by 0.27 eV.", "The study in r²SCAN has these doubts. At a charge of +1, but for the move of the valence-band top to HSE06's, holes are bound hardly more deeply than in the perfect crystal, if at all, and may lie on the host. So that charge isn't counted. Whether a charge more positive than −1 is stable isn't known, since that turns on an energy that this method can't give. The hybrid ran only on its structures, so a level beside a charge of +1 isn't settled here either.", "As the Fermi level rises through the gap, the defect's charge seems to go from +1 to −1. (+1/−1) isn't settled, and came out 0.93 eV above the valence-band top and 3.13 eV below the conduction-band bottom. It takes more than one electron at once (negative U), and there the charge 0 lies 0.28 eV higher.", "Counting from the valence-band top, the study from r²SCAN's energies, in the same gap, has (+1/−1) at 0.97 eV. Not all of that study's levels are settled.", "At a charge of −1, it has 6 O at 2.39 to 2.70 Å, where Bi had 6 O at 2.23 to 2.61 Å. At a charge of +1, it has 7 O at 2.22 to 2.41 Å, where Bi had 6 O at 2.23 to 2.61 Å, and one O atom has moved 0.8 Å towards the defect's site.", "The remaining notes are on the crystal's structure and ground state.", "The ground state's band edges weren't searched for again with spin–orbit coupling, so its gap with that may be too wide."]}, "run_times": {"this_property": ["Our DFT code, r²SCAN single point (68 atoms, 12 k-points): 15 s on 16 vCPUs (AMD EPYC).", "Our DFT code, HSE06 single point with band energies (68 atoms, 4 k-points, bands at 3 k-points): 6.6 min on 32 vCPUs (AMD EPYC).", "Our DFT code, r²SCAN single point with band energies (68 atoms, 24 k-points, bands at 4 k-points): 29 s on 16 vCPUs (AMD EPYC).", "Our DFT code, r²SCAN DFPT Γ-point phonons, permittivity and Born charges with their ground state (68 atoms, 12 k-points, further k-points of its own for the field's response): 11 min on 16 vCPUs (AMD EPYC).", "Our DFT code, r²SCAN DFPT Γ-point phonons with their ground state (68 atoms, 40 k-points): 42 min on 16 vCPUs (AMD EPYC).", "pydefect, finite-size charge corrections, 16 runs: 2 to 9 s each on 4 vCPUs, summing to 71 s.", "Its runs, timed or not, include those on the perfect crystal, and the semilocal search for the defect's structures."]}}